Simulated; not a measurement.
{"formula": "Nb2Cr3Mn", "space_group": "R-3m", "property": "magnetic ground state among collinear orders", "method": {"name": "r²SCAN", "program": "dft", "known_error": "On metals of V to Ni other than oxides and halides in our tests, it told rightly whether a magnet has a net moment or is an antiferromagnet in 82 of 96, made strong magnets' net moments 14% too large on average, and gave moments to 13 of 22 that have no magnetic order. Its competing phases and elements may have used any of our builds. Put on one zero, their energies agreed within 0.13 meV per atom in nine of ten, but about one magnetic run in fifty ended in another state."}, "notes": ["The moments are spins alone, and a site's is that within a sphere whose radius is about 0.4 of its atom's shortest bond.", "The polarisation is averaged over about 0.1 eV.", "Moments that are too large can reverse the polarisation's sign, as they do in iron.", "r²SCAN puts the magnetic metals Cr, Fe and Co too low in energy beside many of their compounds, so one that has been made can seem unstable, most of all where that element is among its competing phases.", "In our tests r²SCAN made most magnetic metals' net moments too large, a few by over half. A weak moment can be several times too large, and even a large one may not be real."], "caution": "Some of these results are doubtful; see the notes after them.", "values": {"magnetic_order": "ferrimagnetic", "kind_of_order_is_decided_in_this_method": false, "net_moment_μB_per_formula_unit": 2.71, "magnetisation_T": 0.38, "site_moments_μB": {"Nb": -0.2, "Cr": [0.99, -1.27], "Mn": 2.53}, "spin_polarisation_at_fermi_level_percent": 32, "list_of_orders": [{"order": "spins opposed in 2/3 of the Mn–Mn pairs at 4.82 Å and 1/3 at 4.97 Å (no moment on Cr)", "energy_meV_per_magnetic_atom": -12.9}, {"order": "spins opposed in none of the Cr–Mn pairs at 2.49 Å, all at 4.22 Å, 2/3 of the Mn–Mn pairs at 4.82 Å and 2/3 at 4.97 Å (0.5 μB on only 1/3 of the Cr)", "energy_meV_per_magnetic_atom": -12.1}, {"order": "parallel spins on Cr and Mn with the smaller Cr opposed (0.4 to 0.9 μB on Cr)", "energy_meV_per_magnetic_atom": -2.9}, {"order": "parallel spins (0.1 μB on Cr)", "energy_meV_per_magnetic_atom": 0}]}, "structure": {"cell": {"a": 4.854, "c": 12.411}, "sites": [["Nb", "6c", 0, 0, 0.3765], ["Cr", "9d", 0.5, 0, 0.5], ["Mn", "3a", 0, 0, 0]], "relaxed_in": "r²SCAN", "starting_structure": "a calculated one from the Alexandria database"}, "ground_state": {"method": "r²SCAN", "program": "dft", "energy_above_hull_meV_per_atom": 133}, "notes_on_the_results": {"notes": ["By their coarse meshes of k-points, the list's energies can be several meV off.", "The magnetic order is undecided, since the lowest states are too close to rank with confidence. One of them has opposed spins and no net moment, and the values are for another. Spins are opposed in 2/3 of the Cr–Cr pairs at 2.43 Å and in 1/3 of the Cr–Mn pairs at 2.50 Å.", "This is the lowest state found from 15 collinear starts. The list's distances and energies, per Cr or Mn atom, are from rougher runs with fewer k-points, on the structure relaxed from parallel spins. The order that ends lowest has 2/3 of Cr–Cr at 2.41 Å, 1/3 of Cr–Mn at 2.49 Å, 1/3 at 4.22 Å, none of Mn–Mn at 4.82 Å and none at 4.97 Å opposed. With the two compared states relaxed and with the full k-points, this state lies 3.0 meV per Cr or Mn atom below the state whose large Cr and Mn spins are parallel. The order that is lowest in the list ends 2.6 meV per Cr or Mn atom above this one. The list leaves out further states, from −2.3 up.", "In its magnetic order, a distortion strains the crystal by up to 2.9%, which is averaged out in the structure that is given."]}}